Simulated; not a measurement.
{"formula": "KBeP3O9", "space_group": "P2_12_12_1", "property": "phonon spectrum", "method": {"name": "harmonic phonons by finite displacements in r²SCAN", "program": "The DFT code for the forces and phonopy 4.13 for the interpolation, with our own scripts for the force constants and sums", "known_error": "In our tests of r²SCAN on insulators without moments, the highest optical frequency at Γ, without any longitudinal shift, was typically 1.3% from the measured one (91 crystals) and the entropy at 298 K 1.2% (62), with nine in ten within about 6 and 4%, but one soft polar mode was 30% too low."}, "notes": ["The force constants are from frozen waves at 8 distinct wavevectors, on a superlattice that is at least 15 Å across.", "The LO–TO splitting is from Born charges and ε∞ found by perturbation theory with r²SCAN.", "The optical frequencies at Γ are without the shift of the longitudinal modes.", "The sums over the modes are given whether or not the crystal survives to each temperature, and leave out anharmonicity and thermal expansion.", "An instability between the calculated wavevectors could be missed, as could a weak one to a uniform strain.", "The Debye temperature is that of a Debye spectrum with the same mean frequency, and can lie far from the usual one, which rests on the sound waves.", "The dispersion's lines are in the reciprocal axes of the conventional cell, and run from Γ up to the wave that doubles the primitive cell. A point with * is interpolated, which is least sure for the lowest branches, and can make a real mode imaginary. At ζ = 0 the longitudinal modes have their shift for that direction. Only the lowest and the highest modes are listed, and … stands for the rest.", "Wavevectors q are in the reciprocal axes of the conventional cell.", "The remaining notes are on the crystal's structure and ground state.", "The gap in r²SCAN is typically 20 to 30% too narrow, by our tests."], "values": {"has_imaginary_modes": false, "highest_frequency_cm-1": 1381, "optical_frequencies_at_gamma_cm-1": [54, 55, 61, 70, 72, 73, 73, 78, 83, 83, 87, 94, 98, 104, 109, 113, 120, 124, 125, 126, 129, 129, 130, 135, 135, 137, 140, 140, 148, 149, 152, 152, 158, 160, 169, 169, 179, 188, 190, 194, 197, 221, 232, 233, 234, 239, 239, 254, 266, 271, 272, 279, 287, 299, 309, 310, 311, 316, 324, 329, 333, 343, 345, 346, 353, 364, 367, 370, 376, 386, 396, 398, 404, 409, 416, 423, 431, 437, 442, 452, 461, 463, 467, 471, 480, 487, 487, 489, 500, 500, 501, 517, 521, 538, 539, 541, 541, 542, 545, 545, 550, 564, 571, 579, 608, 655, 659, 675, 682, 695, 701, 705, 718, 734, 736, 743, 747, 748, 760, 770, 771, 773, 779, 793, 798, 808, 809, 809, 814, 903, 903, 969, 972, 984, 991, 1034, 1035, 1040, 1047, 1065, 1066, 1100, 1101, 1106, 1123, 1125, 1129, 1145, 1163, 1178, 1179, 1200, 1201, 1271, 1273, 1274, 1280, 1286, 1286, 1292, 1301, 1302, 1331, 1349, 1373], "highest_longitudinal_frequency_at_gamma_cm-1": 1381, "frequencies_at_zone_boundary_cm-1": {"q = (0, 0, 1/2)": [36, 36, 50, 50, 61, 61, 74, 74, 76, 76, 84, 84, 92, 92, 98, 98, 106, 106, 112, 112, 117, 117, 126, 126, 129, 129, 134, 134, 139, 139, 145, 145, 152, 152, 155, 155, 166, 166, 176, 176, 180, 180, 185, 185, 229, 229, 236, 236, 245, 245, 263, 263, 271, 271, 281, 281, 307, 307, 311, 311, 318, 318, 332, 332, 343, 343, 347, 347, 364, 364, 379, 379, 396, 396, 401, 401, 413, 413, 426, 426, 440, 440, 457, 457, 466, 466, 473, 473, 488, 488, 493, 493, 502, 502, 520, 520, 539, 539, 540, 540, 545, 545, 554, 554, 572, 572, 599, 599, 657, 657, 680, 680, 704, 704, 710, 710, 737, 737, 738, 738, 760, 760, 771, 771, 784, 784, 801, 801, 809, 809, 811, 811, 903, 903, 974, 974, 988, 988, 1037, 1037, 1042, 1042, 1068, 1068, 1101, 1101, 1124, 1124, 1127, 1127, 1158, 1158, 1179, 1179, 1201, 1201, 1273, 1273, 1275, 1275, 1289, 1289, 1303, 1303, 1324, 1324, 1376, 1376], "q = (0, 1/2, 1/2)": [37, 37, 70, 70, 73, 73, 76, 76, 79, 79, 84, 84, 86, 86, 88, 88, 104, 104, 111, 111, 112, 112, 120, 120, 131, 131, 132, 132, 138, 138, 144, 144, 153, 153, 167, 167, 171, 171, 175, 175, 180, 180, 193, 193, 228, 228, 238, 238, 242, 242, 244, 244, 272, 272, 287, 287, 307, 307, 311, 311, 321, 321, 325, 325, 336, 336, 341, 341, 366, 366, 379, 379, 402, 402, 406, 406, 416, 416, 432, 432, 440, 440, 446, 446, 463, 463, 477, 477, 489, 489, 492, 492, 518, 518, 519, 519, 533, 533, 534, 534, 546, 546, 550, 550, 577, 577, 591, 591, 665, 665, 678, 678, 702, 702, 715, 715, 743, 743, 748, 748, 758, 758, 760, 760, 774, 774, 791, 791, 812, 812, 819, 819, 937, 937, 941, 941, 1013, 1013, 1033, 1033, 1055, 1055, 1069, 1069, 1098, 1098, 1115, 1115, 1136, 1136, 1147, 1147, 1192, 1192, 1192, 1192, 1273, 1273, 1277, 1277, 1291, 1291, 1304, 1304, 1311, 1311, 1370, 1370], "q = (1/2, 0, 0)": [46, 46, 53, 53, 65, 65, 75, 75, 77, 77, 88, 88, 97, 97, 99, 99, 104, 104, 113, 113, 116, 116, 124, 124, 127, 127, 137, 137, 138, 138, 143, 143, 148, 148, 151, 151, 161, 161, 163, 163, 174, 174, 196, 196, 216, 216, 221, 221, 263, 263, 269, 269, 272, 272, 296, 296, 299, 299, 302, 302, 324, 324, 326, 326, 341, 341, 354, 354, 363, 363, 366, 366, 393, 393, 412, 412, 419, 419, 428, 428, 456, 456, 461, 461, 472, 472, 477, 477, 492, 492, 495, 495, 507, 507, 521, 521, 527, 527, 533, 533, 536, 536, 552, 552, 556, 556, 597, 597, 656, 656, 694, 694, 701, 701, 714, 714, 741, 741, 750, 750, 756, 756, 774, 774, 784, 784, 793, 793, 800, 800, 816, 816, 903, 903, 980, 980, 1002, 1002, 1044, 1044, 1059, 1059, 1068, 1068, 1096, 1096, 1102, 1102, 1143, 1143, 1149, 1149, 1187, 1187, 1200, 1200, 1273, 1273, 1275, 1275, 1288, 1288, 1300, 1300, 1332, 1332, 1351, 1351], "q = (0, 1/2, 0)": [51, 51, 67, 67, 73, 73, 78, 78, 85, 85, 93, 93, 98, 98, 101, 101, 104, 104, 108, 108, 115, 115, 117, 117, 118, 118, 125, 125, 138, 138, 140, 140, 153, 153, 156, 156, 166, 166, 174, 174, 182, 182, 193, 193, 223, 223, 237, 237, 242, 242, 252, 252, 271, 271, 287, 287, 304, 304, 320, 320, 323, 323, 328, 328, 335, 335, 337, 337, 369, 369, 377, 377, 402, 402, 408, 408, 412, 412, 432, 432, 440, 440, 445, 445, 464, 464, 478, 478, 488, 488, 495, 495, 514, 514, 521, 521, 529, 529, 539, 539, 545, 545, 552, 552, 578, 578, 590, 590, 663, 663, 678, 678, 701, 701, 720, 720, 742, 742, 748, 748, 758, 758, 762, 762, 764, 764, 798, 798, 810, 810, 819, 819, 931, 931, 950, 950, 1016, 1016, 1029, 1029, 1058, 1058, 1069, 1069, 1098, 1098, 1117, 1117, 1136, 1136, 1150, 1150, 1191, 1191, 1192, 1192, 1271, 1271, 1283, 1283, 1290, 1290, 1297, 1297, 1312, 1312, 1368, 1368], "q = (1/2, 0, 1/2)": [59, 59, 64, 64, 71, 71, 72, 72, 80, 80, 89, 89, 90, 90, 98, 98, 105, 105, 113, 113, 120, 120, 123, 123, 131, 131, 136, 136, 140, 140, 140, 140, 143, 143, 149, 149, 160, 160, 162, 162, 182, 182, 184, 184, 212, 212, 219, 219, 264, 264, 267, 267, 287, 287, 290, 290, 296, 296, 304, 304, 325, 325, 328, 328, 342, 342, 351, 351, 362, 362, 365, 365, 406, 406, 409, 409, 416, 416, 423, 423, 458, 458, 459, 459, 473, 473, 477, 477, 488, 488, 500, 500, 507, 507, 521, 521, 528, 528, 532, 532, 534, 534, 544, 544, 561, 561, 605, 605, 654, 654, 696, 696, 706, 706, 718, 718, 723, 723, 749, 749, 767, 767, 774, 774, 780, 780, 791, 791, 805, 805, 815, 815, 903, 903, 979, 979, 998, 998, 1044, 1044, 1060, 1060, 1067, 1067, 1098, 1098, 1100, 1100, 1145, 1145, 1147, 1147, 1189, 1189, 1196, 1196, 1273, 1273, 1275, 1275, 1293, 1293, 1297, 1297, 1337, 1337, 1349, 1349], "q = (1/2, 1/2, 1/2)": [60, 60, 60, 60, 71, 71, 71, 71, 85, 85, 85, 85, 93, 93, 93, 93, 107, 107, 107, 107, 119, 119, 119, 119, 136, 136, 136, 136, 140, 140, 140, 140, 152, 152, 152, 152, 170, 170, 170, 170, 181, 181, 181, 181, 221, 221, 221, 221, 243, 243, 243, 243, 285, 285, 285, 285, 305, 305, 305, 305, 327, 327, 327, 327, 347, 347, 347, 347, 363, 363, 363, 363, 412, 412, 412, 412, 432, 432, 432, 432, 448, 448, 448, 448, 477, 477, 477, 477, 489, 489, 489, 489, 506, 506, 506, 506, 529, 529, 529, 529, 546, 546, 546, 546, 584, 584, 584, 584, 675, 675, 675, 675, 720, 720, 720, 720, 728, 728, 728, 728, 768, 768, 768, 768, 792, 792, 792, 792, 808, 808, 808, 808, 931, 931, 931, 931, 1037, 1037, 1037, 1037, 1064, 1064, 1064, 1064, 1093, 1093, 1093, 1093, 1149, 1149, 1149, 1149, 1190, 1190, 1190, 1190, 1276, 1276, 1276, 1276, 1293, 1293, 1293, 1293, 1343, 1343, 1343, 1343], "q = (1/2, 1/2, 0)": [63, 63, 68, 68, 73, 73, 74, 74, 89, 89, 89, 89, 95, 95, 101, 101, 108, 108, 108, 108, 116, 116, 120, 120, 129, 129, 131, 131, 140, 140, 144, 144, 149, 149, 150, 150, 164, 164, 167, 167, 179, 179, 184, 184, 220, 220, 221, 221, 235, 235, 244, 244, 286, 286, 290, 290, 302, 302, 316, 316, 327, 327, 330, 330, 346, 346, 347, 347, 362, 362, 363, 363, 404, 404, 418, 418, 431, 431, 432, 432, 447, 447, 448, 448, 475, 475, 483, 483, 488, 488, 490, 490, 504, 504, 507, 507, 528, 528, 530, 530, 547, 547, 548, 548, 583, 583, 584, 584, 671, 671, 677, 677, 714, 714, 723, 723, 730, 730, 735, 735, 756, 756, 773, 773, 791, 791, 796, 796, 806, 806, 808, 808, 930, 930, 932, 932, 1039, 1039, 1042, 1042, 1060, 1060, 1063, 1063, 1092, 1092, 1094, 1094, 1147, 1147, 1152, 1152, 1191, 1191, 1191, 1191, 1273, 1273, 1281, 1281, 1290, 1290, 1291, 1291, 1340, 1340, 1346, 1346]}, "dispersion_cm-1": {"(ζ, 0, 0)": {"ζ = 0": [0, 0, 0, 54, 55, 61, 70, 72, 73, 73, 79, 83, 83, 87, 97, 98, 104, "…", 1302, 1314, 1334, 1349, 1373], "ζ = 1/4*": [27, 34, 41, 55, 59, 66, 71, 72, 77, 78, 80, 85, 85, 90, 91, 98, "…", 1308, 1317, 1337, 1345, 1367], "ζ = 1/2": [46, 46, 53, 53, 65, 65, 75, 75, 77, 77, 88, 88, 97, 97, 99, 99, 104, 104, 113, 113, 116, 116, 124, 124, 127, 127, 137, 137, 138, 138, "…", 1275, 1275, 1288, 1288, 1300, 1300, 1332, 1332, 1351, 1351]}, "(0, ζ, 0)": {"ζ = 0": [0, 0, 0, 54, 55, 61, 70, 72, 73, 74, 78, 83, 87, 88, 94, 98, 104, "…", 1301, 1302, 1331, 1349, 1381], "ζ = 1/4*": [31, 38, 41, 59, 65, 71, 73, 76, 80, 82, 85, 85, 90, 91, 98, "…", 1300, 1305, 1322, 1357, 1377], "ζ = 1/2": [51, 51, 67, 67, 73, 73, 78, 78, 85, 85, 93, 93, 98, 98, 101, 101, 104, 104, 108, 108, 115, 115, 117, 117, 118, 118, 125, 125, 138, 138, "…", 1283, 1283, 1290, 1290, 1297, 1297, 1312, 1312, 1368, 1368]}, "(0, 0, ζ)": {"ζ = 0": [0, 0, 0, 54, 55, 61, 71, 72, 73, 74, 78, 83, 83, 87, 94, 98, 104, "…", 1302, 1315, 1331, 1373, 1378], "ζ = 1/4*": [23, 26, 33, 56, 57, 63, 72, 73, 74, 77, 81, 82, 84, 89, 91, "…", 1303, 1318, 1329, 1374, 1378], "ζ = 1/2": [36, 36, 50, 50, 61, 61, 74, 74, 76, 76, 84, 84, 92, 92, 97, 97, 106, 106, 112, 112, 117, 117, 126, 126, 129, 129, 134, 134, 139, 139, "…", 1275, 1275, 1289, 1289, 1303, 1303, 1324, 1324, 1376, 1376]}}, "density_of_states": {"bin_width_cm-1": 100, "percent_of_modes": [9, 17, 8, 10, 11, 9, 3, 9, 3, 3, 6, 6, 4, 3]}, "mean_frequency_cm-1": 540, "mean_frequency_by_element_cm-1": {"K": 108, "Be": 667, "P": 645, "O": 539}, "debye_temperature_of_the_mean_frequency_K": 1036, "widest_gap_cm-1": 82, "branch_groups": [{"branches": 44, "range_cm-1": [0, 199], "kinetic_energy_percent": {"O": 56, "K": 27, "P": 16}}, {"branches": 28, "range_cm-1": [211, 379], "kinetic_energy_percent": {"O": 83, "P": 14}}, {"branches": 36, "range_cm-1": [386, 610], "kinetic_energy_percent": {"O": 72, "P": 21}}, {"branches": 24, "range_cm-1": [651, 821], "kinetic_energy_percent": {"O": 37, "Be": 33, "P": 30}}, {"branches": 12, "range_cm-1": [903, 1070], "kinetic_energy_percent": {"O": 77, "P": 20}}, {"branches": 8, "range_cm-1": [1092, 1163], "kinetic_energy_percent": {"O": 78, "P": 21}}, {"branches": 4, "range_cm-1": [1178, 1203], "kinetic_energy_percent": {"O": 73, "P": 26}}, {"branches": 12, "range_cm-1": [1271, 1381], "kinetic_energy_percent": {"O": 58, "P": 41}}], "zero_point_energy_meV_per_atom": 100.5, "vibrational_free_energy_meV_per_atom": {"50 K": 100, "100 K": 99, "200 K": 91, "298 K": 77, "600 K": 5, "1000 K": -141}, "vibrational_entropy_J_per_K_mol_atoms": {"50 K": 1.5, "100 K": 4.7, "200 K": 10.9, "298 K": 16.2, "600 K": 29.0, "1000 K": 40.3}, "isochoric_heat_capacity_J_per_K_mol_atoms": {"50 K": 3.0, "100 K": 6.5, "200 K": 11.7, "298 K": 15.3, "600 K": 20.9, "1000 K": 23.2}, "isochoric_specific_heat_at_298_K_J_per_g_K": 0.75, "mean_on_site_force_constant_N_per_m": {"K": 31, "Be": 257, "P": 1061, "O": 411}, "rms_displacement_along_one_axis_at_298_K_Å": {"K": 0.149, "Be": 0.093, "P": 0.087, "O": 0.116}, "rms_displacement_along_one_axis_at_0_K_Å": {"K": 0.067, "Be": 0.061, "P": 0.043, "O": 0.062}, "rms_displacement_by_axis_at_298_K_Å": {"K": {"a": 0.137, "b": 0.167, "c": 0.141}, "Be": {"a": 0.089, "b": 0.093, "c": 0.097}, "P": {"a": 0.081, "b": 0.087, "c": 0.092}, "O": {"a": 0.114, "b": 0.113, "c": 0.121}}}, "structure": {"cell": {"a": 7.864, "b": 8.609, "c": 11.447}, "sites": [["K", "4a", 0.0021, 0.202, 0.0693], ["Be", "4a", 0.1803, 0.2921, 0.3726], ["P", "4a", 0.1809, 0.5043, 0.703], ["P", "4a", 0.1901, 0.9962, 0.7992], ["P", "4a", 0.1916, 0.7946, 0.1178], ["O", "4a", 0.0032, 0.9233, 0.8006], ["O", "4a", 0.0144, 0.8566, 0.1263], ["O", "4a", 0.1859, 0.0787, 0.6724], ["O", "4a", 0.1909, 0.1398, 0.2883], ["O", "4a", 0.2027, 0.6505, 0.2037], ["O", "4a", 0.2038, 0.57, 0.8231], ["O", "4a", 0.2143, 0.6005, 0.5992], ["O", "4a", 0.2171, 0.1112, 0.8928], ["O", "4a", 0.2398, 0.2454, 0.5016]], "relaxed_in": "r²SCAN", "starting_structure": "a measured one from the Crystallography Open Database"}, "ground_state": {"method": "r²SCAN", "program": "dft", "energy_above_hull_meV_per_atom": 0, "magnetic_order": "none"}, "notes_on_the_results": {"notes": ["The zone's boundary is listed only where a wave doubles the cell. The softest mode there has 48% of its kinetic energy on O, 30% on P and 20% on K, and moves the atoms mostly along b."]}, "run_times": {"this_property": ["r²SCAN single point (56 atoms, 16 k-points): 47 s on 4 vCPUs (Intel Xeon).", "r²SCAN single point, 379 runs: from 8 s (56 atoms, 16 k-points) to 1.8 min (112 atoms, 2×2×2 k-mesh) on 16 vCPUs, summing to 2.5 h.", "r²SCAN DFPT permittivity and Born charges with their ground state (56 atoms, 18 k-points, further k-points of its own for the field's response): 42 s on 16 vCPUs (Intel Xeon).", "phonopy, phonon spectrum and thermal properties from given force constants (56 atoms): 13 s on 4 vCPUs (AMD EPYC).", "phonopy, phonon density of states from given force constants (56 atoms): 4 s on 4 vCPUs (AMD EPYC).", "phonopy, phonon dispersion from given force constants (56 atoms): 3 s on 4 vCPUs (AMD EPYC).", "Together these used 40 vCPU-hours."]}}